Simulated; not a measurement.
{"formula": "CaNiGa6", "space_group": "P4/mmm", "property": "surface energy and work function", "of": {"face": "(1 0 0)", "terminations": ["CaNiGa2, with 4 Ga at 2.09 Å beneath it as cut", "4 Ga, with CaNiGa2 at 2.09 Å beneath it as cut"]}, "method": {"name": "r²SCAN on a slab", "program": "dft", "known_error": "In our r²SCAN tests, work functions were 0.2 eV too low on average and up to 0.7 (37 faces of 16 crystals), and five elements' mean surface energies within 21% of measurement; compounds' are untested."}, "notes": ["The slab has no spin, so any moment that Ni would take up at the face is left out.", "The surface stress is rough: in our test on one face of a metal, it went from 0.8 to 1.9 N/m with the mesh and the thickness.", "The cut breaks 17.8 Ca–Ga (3.19 to 3.43 Å), 17.8 Ga–Ga (2.58 to 2.96 Å) and 5.9 Ni–Ga (2.47 Å) bonds per nm², for the two new faces together.", "The slab's two sides differ, so its energy and stress are their means, and any pair of numbers is in the order of the terminations.", "The slab is bare and stoichiometric. A learned potential (PET-OMat) chose its cut and starting positions, from which r²SCAN relaxed it, with its middle held. A reconstruction may have been missed, and no other thickness was tried."], "structure": {"cell": {"a": 4.18, "c": 8.065}, "sites": [["Ca", "1a", 0, 0, 0], ["Ni", "1b", 0, 0, 0.5], ["Ga", "2h", 0.5, 0.5, 0.1496], ["Ga", "4i", 0, 0.5, 0.3377]], "relaxed_in": "r²SCAN", "starting_structure": "a calculated one from the Open Quantum Materials Database", "slab": {"atoms": 24, "thickness_A": 12.5, "surface_cell": {"a": 4.18, "b": 8.07, "gamma": 90.0}}}, "values": {"mean_surface_energy_J_per_m2": 0.96, "work_function_eV": [3.82, 4.56], "mean_tensile_surface_stress_averaged_over_directions_N_per_m": 1.9, "outer_atoms_move_out_from_slab_middle_A": [{"Ca": -0.02, "Ni": -0.07, "Ga": 0.13}, {"Ga": {"least": 0.0, "greatest": 0.2}}]}, "ground_state": {"method": "r²SCAN", "program": "dft", "energy_above_hull_meV_per_atom": 3, "magnetic_order": "none"}, "run_times": {"this_property": ["The learned potential PET-OMat, first guess at the structure, which DFT may not use (8 atoms): 11 s on 4 vCPUs (AMD EPYC).", "The learned potential PET-OMat, screening and relaxations of candidate slabs, 3 runs (at most 112 atoms): from 30 s (1 face) to 4.9 min (12 faces) on 16 vCPUs (AMD EPYC), summing to 6.1 min.", "r²SCAN relaxation in a fixed cell, 4 runs (cell with vacuum): from 16 s (16 atoms, 81 k-points, 5 steps) to 49 s (32 atoms, 36 k-points, 6 steps) on 16 vCPUs (AMD EPYC), summing to 2.3 min.", "r²SCAN single point, 4 runs: from 18 s (16 atoms, 819 k-points) to 42 s (32 atoms, 65 k-points, cell with vacuum) on 16 vCPUs, summing to 2.2 min.", "r²SCAN single point, 4 runs: from 44 s (8 atoms, 1,521 k-points) to 96 s (8 atoms, 1,495 k-points) on 4 vCPUs (Intel Xeon), summing to 4.4 min.", "Together these used 3.1 vCPU-hours.", "These runs were for 4 cuts of its faces together."]}}